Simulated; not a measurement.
{"formula": "AgCd2GaSe4", "space_group": "Pmn2_1", "property": "Seebeck coefficient against doping and temperature", "of": {"carriers": "holes"}, "method": {"name": "Boltzmann equation at a constant relaxation time, on HSE06's bands with spin–orbit coupling, as our own script fitted them to its levels and r²SCAN's", "program": "The DFT code and BoltzTraP2 26.3.1", "known_error": "In our tests on 16 doped crystals with gaps under 1 eV in r²SCAN, it missed 66 measured coefficients by 20 μV/K in the median, and nine in ten by under 70. Our checks add no k-points between the lines that a note describes, so a value can occasionally be off by several times what they show, above all where many bands cross near an edge, as in a supercell."}, "notes": ["Each mass is that of one parabolic band with as many holes and the same conductivity or Seebeck coefficient.", "The values without an axis are for grains of all orientations side by side.", "While one sign of carrier conducts, the coefficient depends on how the relaxation time changes with energy, and not on its length. The second set of values has scattering in proportion to the density of states, which in doped crystals missed measurements by more, nearly always falling short, and sometimes had the wrong sign.", "Doping only moves the Fermi level in the static crystal's bands, which is crude at 10²¹ per cm³. Phonon drag and polarons are left out, and whether the crystal can be so doped or so heated isn't calculated.", "The remaining notes are on the crystal's structure and ground state.", "r²SCAN+rVV10 puts Cu's and Ag's filled d levels too high, so such a compound's gap is typically 0.6 to 1.1 eV too narrow, and can close."], "structure": {"cell": {"a": 8.481, "b": 7.217, "c": 6.912}, "sites": [["Ag", "2a", 0, 0.1579, 0], ["Cd", "4b", 0.2466, 0.3252, 0.495], ["Ga", "2a", 0, 0.8228, 0.4997], ["Se", "2a", 0, 0.1367, 0.6183], ["Se", "2a", 0, 0.822, 0.1513], ["Se", "4b", 0.2369, 0.6744, 0.6128]], "relaxed_in": "r²SCAN+rVV10", "starting_structure": "a calculated one from the Open Quantum Materials Database"}, "values": {"net_doping_per_cm3": [1e+18, 1e+19, 1e+20, 1e+21], "seebeck_coefficient_microvolt_per_K": {"300 K": [462, 272, 126, 41], "600 K": [589, 393, 212, 81], "900 K": [660, 463, 272, 116]}, "seebeck_coefficient_with_scattering_by_density_of_states_microvolt_per_K": {"300 K": [372, 186, 62, 7], "600 K": [496, 301, 131, 21], "900 K": [565, 370, 184, 42]}, "seebeck_coefficient_by_axis_microvolt_per_K": {"a": {"300 K": [496, 305, 144, 40], "600 K": [611, 414, 227, 80], "900 K": [672, 474, 281, 116]}, "b": {"300 K": [437, 247, 104, 39], "600 K": [563, 367, 192, 75], "900 K": [639, 442, 254, 107]}, "c": {"300 K": [500, 309, 148, 45], "600 K": [616, 419, 231, 90], "900 K": [680, 482, 289, 127]}}, "conductivity_over_relaxation_time_1e18_per_ohm_m_s": {"300 K": [0.038, 0.36, 3.0, 22], "600 K": [0.029, 0.29, 2.7, 21], "900 K": [0.025, 0.25, 2.4, 19]}, "conductivity_over_relaxation_time_by_axis_1e18_per_ohm_m_s": {"a": {"300 K": [0.022, 0.22, 2.2, 20], "600 K": [0.022, 0.22, 2.2, 18], "900 K": [0.02, 0.2, 2.0, 16]}, "b": {"300 K": [0.068, 0.63, 4.3, 25], "600 K": [0.042, 0.42, 3.6, 23], "900 K": [0.032, 0.32, 3.0, 21]}, "c": {"300 K": [0.023, 0.23, 2.4, 21], "600 K": [0.023, 0.23, 2.3, 20], "900 K": [0.022, 0.22, 2.2, 19]}}, "undoped_seebeck_coefficient_microvolt_per_K": {"900 K": -654}, "undoped_seebeck_coefficient_with_scattering_by_density_of_states_microvolt_per_K": {"900 K": -818}, "undoped_seebeck_coefficient_by_axis_microvolt_per_K": {"a": {"900 K": -684}, "b": {"900 K": -588}, "c": {"900 K": -690}}, "undoped_conductivity_over_relaxation_time_1e18_per_ohm_m_s": {"900 K": 0.00053}, "undoped_conductivity_over_relaxation_time_by_axis_1e18_per_ohm_m_s": {"a": {"900 K": 0.00049}, "b": {"900 K": 0.00053}, "c": {"900 K": 0.00055}}, "undoped_carriers_of_each_sign_per_cm3": {"900 K": 2400000000000000.0}, "fermi_level_below_the_valence_band_top_eV": {"300 K": [-0.07, -0.01, 0.08, 0.28], "600 K": [-0.21, -0.09, 0.04, 0.27], "900 K": [-0.39, -0.21, -0.02, 0.24]}, "conductivity_mass_in_electron_masses": {"300 K": [0.75, 0.78, 0.95, 1.3], "600 K": [0.97, 0.98, 1.0, 1.4], "900 K": [1.1, 1.1, 1.2, 1.5]}, "seebeck_mass_in_electron_masses": {"300 K": [0.78, 0.81, 1.0, 1.4], "600 K": [1.0, 1.1, 1.2, 1.4], "900 K": [1.2, 1.2, 1.3, 1.4]}, "highest_power_factor_over_relaxation_time_1e10_W_per_m_K2_s": {"300 K": 5.0, "600 K": 15, "900 K": 26}, "doping_at_that_power_factor_per_cm3": {"300 K": 2e+20, "600 K": 4e+20, "900 K": 7e+20}, "seebeck_coefficient_at_that_power_factor_microvolt_per_K": {"300 K": 92, "600 K": 125, "900 K": 140}, "with_a_coefficient_of_at_least_100_microvolt_per_K": {"highest_power_factor_over_relaxation_time_1e10_W_per_m_K2_s": {"300 K": 5.0}, "doping_at_that_power_factor_per_cm3": {"300 K": 2e+20}, "seebeck_coefficient_at_that_power_factor_microvolt_per_K": {"300 K": 100}}, "gap_of_these_bands_eV": 1.46}, "ground_state": {"method": "r²SCAN+rVV10", "program": "dft", "energy_above_hull_meV_per_atom": 2, "magnetic_order": "none"}, "notes_on_the_results": {"notes": ["The bands are r²SCAN's, corrected by a fit to HSE06's own levels at 35 k-points. Near the edges the fit misses a point that is left out of it by about 2 meV, on average.", "The bands have a gap of 1.46 eV, against a gap of 0.96 eV in r²SCAN with spin–orbit coupling.", "Within 0.3 eV of their top, the valence bands have maxima at Γ (one valley) and at Γ (one valley, 0.08 eV lower).", "The sums count the calculated bands' states within 1.2 eV of the band edges, with BoltzTraP2's limit on the Fermi function's argument (fd._FD_XMAX) set to 60. For the second set, our script finds the mean squared velocity at each energy in bins of 0.005 meV, on up to eight randomly shifted k-meshes.", "BoltzTraP2 interpolated the bands from 398 k-points that symmetry leaves distinct, and misses further points near the edges by about 1 meV. The crystal's lattice planes lie up to 8.5 Å apart, so each k-point near a band edge was put on a line of 12 across the zone, at right angles to those planes. As a check, the sums were repeated with lines of half as many, and with a Fourier series that is smoother from one line to the next, each time with other random shifts. That changes the given tables of Seebeck coefficients and conductivities by 4% or less, with a coefficient's size taken as at least 86 μV/K and at most 500.", "The undoped values hang on the gap, and the coefficient above all on the assumption that electrons and holes have the same relaxation time. At 900 K they hold only for a perfect crystal, since a real one's defects can outnumber so few carriers. At 300 and 600 K so few carriers cross the gap that they aren't given.", "The highest power factor is sought among the dopings of 10¹⁷ to 10²¹ per cm³ that give the coefficient the carriers' own sign, and leave the Fermi level within 0.5 eV of the gap. At 300 K its coefficient is under 100 μV/K in size, so the carriers' own conduction of heat would leave a poor thermoelectric."]}, "run_times": {"this_property": ["r²SCAN single point, 2 runs (16 atoms): 20 s (24 k-points) and 45 s (96 k-points) on 4 vCPUs (AMD EPYC).", "r²SCAN single point with band energies (16 atoms, 24 k-points, bands at 54 k-points): 28 s on 16 vCPUs (AMD EPYC).", "r²SCAN single point with band energies (16 atoms, 24 k-points, bands at 4 k-points): 25 s on 4 vCPUs (AMD EPYC).", "r²SCAN+SOC single point with band energies, 6 runs (16 atoms, 24 k-points): from 36 s (bands at 5 k-points) to 2.3 min (bands at 49 k-points) on 16 vCPUs (Intel Xeon), summing to 8.1 min.", "Gaussian-process model of a hybrid's correction to the bands, 3 runs: 1 to 2 s each on 4 vCPUs (Intel Xeon), summing to 5 s.", "HSE06+SOC single point with band energies, 5 runs (16 atoms, 8 k-points, bands at 6 k-points, light settings): 2.8 to 6.5 min each on 32 vCPUs (Intel Xeon), summing to 22 min.", "r²SCAN+SOC single point with band energies, 5 runs (16 atoms, 24 k-points): from 2.4 min to 9.1 min (both of those: bands at 59 k-points) on 16 vCPUs (Intel Xeon), summing to 25 min.", "BoltzTraP2, band interpolation and Boltzmann transport, 3 runs (16 atoms, 16 bands): from 22 s (398 irreducible k-points) to 30 s (305 irreducible k-points) on 4 vCPUs (AMD EPYC), summing to 77 s.", "BoltzTraP2, band interpolation and search for valleys (16 atoms, 16 bands, 112 irreducible k-points): 9 s on 4 vCPUs (AMD EPYC).", "Together these used 21 vCPU-hours."]}}